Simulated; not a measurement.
{"formula": "ScPd3Pt", "space_group": "C2/m", "property": "plasma frequency and Fermi velocity", "method": {"name": "r²SCAN", "program": "The DFT code and BoltzTraP2 26.3.1", "known_error": "In our tests on 28 metals, its plasma frequencies missed the measured ones by 13% in the median and were mostly too high, most of all in the magnets Fe and FeSn, at 1.7 and 2.6 times the measured."}, "notes": ["BoltzTraP2 interpolated the bands from 7962 irreducible k-points. The sums over the Fermi surface are at 300 K, without spin–orbit coupling. The plasma frequency is Drude's, unscreened. All electrons are taken to have one mean free path λ, which isn't calculated. Correlations that make electrons heavier are left out."], "values": {"plasma_frequency_eV": 3.62, "rms_fermi_velocity_1e5_m_per_s": 3.83, "resistivity_times_mean_free_path_1e-16_ohm_m2": 16.9, "lowest_plasma_frequency_eV": 3.15, "highest_plasma_frequency_eV": 3.87, "resistivity_times_mean_free_path_along_best_axis_1e-16_ohm_m2": 14.9, "resistivity_times_mean_free_path_along_worst_axis_1e-16_ohm_m2": 19.8}, "structure": {"cell": {"a": 14.488, "b": 3.964, "c": 5.612, "beta": 101.58}, "sites": [["Sc", "4i", 0.1121, 0, 0.056], ["Pd", "4i", 0.1, 0, 0.5503], ["Pd", "4i", 0.3018, 0, 0.6513], ["Pd", "4i", 0.4991, 0, 0.7495], ["Pt", "4i", 0.3044, 0, 0.157]], "relaxed_in": "r²SCAN", "starting_structure": "a calculated one from the Alexandria database"}, "ground_state": {"method": "r²SCAN", "program": "dft", "energy_above_hull_meV_per_atom": 95, "magnetic_order": "none"}, "notes_on_the_results": {"notes": ["The plasma frequency is 3.87 eV at 11° from c, 3.78 at 11° from the normal to the bc plane and 3.15 along b, with a root mean square of 3.62. On their own k-mesh, these sums have 0.54 states per eV and atom at the Fermi level.", "The resistivity times λ is 14.9 × 10⁻¹⁶ Ω m² at 11° from the normal to the bc plane, 16.8 at 11° from c and 19.8 along b, with a harmonic mean of 16.9."]}, "run_times": {"this_property": ["r²SCAN single point with band energies, 20 runs (10 atoms, 280 k-points): from 10 s (bands at 384 k-points) to 61 s (bands at 884 k-points) on 16 vCPUs, summing to 7.3 min.", "BoltzTraP2, band interpolation and Boltzmann transport, 4 runs (10 atoms, 7 bands): from 5 s (148 irreducible k-points) to 41 s (2,731 irreducible k-points) on 4 vCPUs (AMD EPYC), summing to 60 s.", "BoltzTraP2, band interpolation and Boltzmann transport (10 atoms, 7 bands, 7,962 irreducible k-points): 3.0 min on 32 vCPUs (Intel Xeon).", "Together these used 3.6 vCPU-hours."]}}